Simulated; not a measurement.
{"formula": "Sr3Pt4In7", "space_group": "C2/m", "property": "relaxed structure and formation energy", "method": {"name": "r²SCAN", "program": "our DFT code", "known_error": "On alloys and other crystals with few anions or none in our tests, it missed measured formation enthalpies by 0.05 eV per atom and volumes by 1.5% on average. Its competing phases and elements may have used any of our builds. Put on one zero, their energies agreed within 0.13 meV per atom in nine of ten, but about one magnetic run in fifty ended in another state."}, "notes": ["A learned potential took the relaxation's first steps, and DFT finished it. No distortion of lower symmetry was looked for, except any that an order of spins or orbitals brings, so the crystal may be unstable against one.", "The values with spin–orbit coupling rest on a further run, with no atom moved. All the others leave it out. In our tests on six compounds, our DFT code and VASP differed by 0.01 eV per atom on average in the coupling's effect on the formation energy.", "The hull is built from a list of measured and predicted phases of these elements, in the same method. Most of those were relaxed by a learned potential and then loosely by DFT, which in a few left the potential's cell as it was.", "In our tests the cohesive energies of 22 transition metals missed by 0.4 eV per atom on average, and a compound carries its elements' errors in proportion.", "The states at the Fermi level are averaged over about 0.1 eV.", "A label such as Sr1 counts that element's sites, in the structure's order.", "The formation energy is relative to fcc Sr (ferromagnetic in r²SCAN, unlike the real metal; the moments lower that metal by about 8 meV per Sr atom), fcc Pt and tetragonal In.", "Our list of phases has no other structure of this formula, so none was compared."], "structure": {"cell": {"a": 16.977, "b": 4.57, "c": 10.15, "beta": 123.04}, "sites": [["Sr", "2a", 0, 0, 0], ["Sr", "4i", 0.3071, 0, 0.298], ["Pt", "4i", 0.1192, 0, 0.8406], ["Pt", "4i", 0.3385, 0, 0.7193], ["In", "2c", 0, 0, 0.5], ["In", "4i", 0.1617, 0, 0.4294], ["In", "4i", 0.3178, 0, 0.97], ["In", "4i", 0.4972, 0, 0.7131]], "relaxed_in": "r²SCAN", "before_relaxation": {"source": "a calculated one from the Alexandria database", "space_group": "C2/m", "cell": {"a": 17.093, "b": 4.612, "c": 10.232, "beta": 123.03}, "sites": [["Sr", "2a", 0, 0, 0], ["Sr", "4i", 0.3078, 0, 0.2992], ["Pt", "4i", 0.1189, 0, 0.8407], ["Pt", "4i", 0.3382, 0, 0.7205], ["In", "2c", 0, 0, 0.5], ["In", "4i", 0.1619, 0, 0.4291], ["In", "4i", 0.317, 0, 0.9695], ["In", "4i", 0.4971, 0, 0.7144]]}}, "values": {"formation_energy_eV_per_atom": -0.755, "energy_above_hull_meV_per_atom": 33, "cohesive_energy_eV_per_atom": 3.96, "band_gap_eV": 0.0, "states_at_fermi_level_per_eV_per_atom": 0.38, "unenhanced_sommerfeld_coefficient_mJ_per_K2_per_mol_of_atoms": 0.89, "density_g_per_cm3": 9.29, "volume_Å3_per_atom": 23.58, "magnetic_order": "none", "formation_energy_with_spin_orbit_eV_per_atom": -0.733, "band_gap_with_spin_orbit_eV": 0.0, "states_at_fermi_level_with_spin_orbit_per_eV_per_atom": 0.38, "dimensions_of_bonding": 3, "is_polar": false, "nearest_neighbours_Å": {"Pt–In": 2.73, "Sr–Pt": 3.21}, "neighbours": {"Sr1": "6 Pt (2 at 3.21 and 4 at 3.51 Å) and 10 In (2 at 3.67, 4 at 3.68 and 4 at 3.72 Å)", "Sr2": "4 Pt (2 at 3.27 and 2 at 3.30 Å) and 10 In at 3.29 to 3.65 Å", "Pt1": "6 In at 2.80 to 2.90 Å and 3 Sr (1 at 3.21 and 2 at 3.27 Å)", "Pt2": "5 In at 2.73 to 2.84 Å and 4 Sr (2 at 3.30 and 2 at 3.51 Å)", "In1": "2 Pt at 2.90 Å, 6 In (4 at 3.16 and 2 at 3.19 Å) and 4 Sr at 3.58 Å [cuboctahedron]", "In2": "3 Pt (2 at 2.74 and 1 at 2.84 Å), 5 In (1 at 3.19, 2 at 3.21 and 2 at 3.40 Å) and 4 Sr (1 at 3.39, 2 at 3.40 and 1 at 3.67 Å)", "In3": "4 Pt (1 at 2.75, 2 at 2.80 and 1 at 2.88 Å), 1 In at 3.03 Å and 5 Sr (2 at 3.29, 1 at 3.43 and 2 at 3.72 Å) [2 more In at 3.53 Å]", "In4": "3 Pt (1 at 2.73 and 2 at 2.87 Å), 5 In (1 at 3.03, 2 at 3.16 and 2 at 3.21 Å) and 4 Sr (1 at 3.39, 1 at 3.65 and 2 at 3.68 Å)"}, "lowest_mixture_of_other_formulas": [{"formula": "SrPtIn2", "space_group": "Cmcm", "share_of_atoms": 0.629, "formation_energy_eV_per_atom": -0.8, "structure_is_from": "the Materials Project"}, {"formula": "Sr4Pt9In13", "space_group": "P-6m2", "share_of_atoms": 0.371, "formation_energy_eV_per_atom": -0.768, "structure_is_by_analogy": true}], "energy_above_that_mixture_meV_per_atom": 33}, "notes_on_the_results": {"notes": ["The relaxed crystal is itself among the listed phases, one from Alexandria.", "No lower state came from starting with parallel or opposed spins."]}, "run_times": {"relaxation_and_ground_state": ["The learned potential PET-MAD, first guess at the structure, which DFT may not use (14 atoms): 7 s on 4 vCPUs (AMD EPYC).", "Our DFT code, r²SCAN single point, 3 runs (14 atoms): from 23 s to 27 s (both of those: 120 k-points, light settings) on 4 vCPUs (Intel Xeon), summing to 76 s.", "Our DFT code, r²SCAN single point, 9 runs: from 8 s (14 atoms, 144 k-points, light settings) to 54 s (28 atoms, 72 k-points, spin-polarised, light settings) on 16 vCPUs, summing to 3.5 min.", "Our DFT code, r²SCAN relaxation, 2 runs (14 atoms): 20 s (288 k-points, 4 steps) and 26 s (135 k-points, 5 steps) on 16 vCPUs.", "Our DFT code, r²SCAN single point with band energies (14 atoms, 135 k-points, bands at 218 k-points): 33 s on 16 vCPUs (Intel Xeon).", "Our DFT code, r²SCAN single point with density of states (14 atoms, 81 k-points, 648-point k-mesh for the density of states): 13 s on 16 vCPUs (Intel Xeon).", "Our DFT code, r²SCAN+SOC single point with density of states (14 atoms, 81 k-points, 648-point k-mesh for the density of states): 1.9 min on 16 vCPUs (Intel Xeon).", "Together these used 1.9 vCPU-hours."]}}